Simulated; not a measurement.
{"formula": "Fr2KMn2F7", "space_group": "I4/mmm", "property": "band gap", "method": {"name": "HSE06, without phonons or spin–orbit coupling, but for the values that name the coupling", "program": "dft"}, "notes": ["Whether the gap is direct is judged in the zone of the magnetic cell, which is twice as large as the crystal's primitive cell and folds its bands.", "Excitations within a partly filled d shell can absorb light far below this gap.", "That is with the moments along c, and is only an estimate, since a magnet's band edges may be other states in the two methods.", "The remaining notes are on the crystal's structure and ground state.", "Nearly all the compounds of Fr from which the hull is built are copies of like elements' compounds, so a missing competing phase is likelier than usual.", "r²SCAN+U can choose the wrong magnetic order, or give one to a crystal that really has none."], "structure": {"cell": {"a": 4.305, "c": 23.544}, "sites": [["Fr", "4e", 0, 0, 0.1839], ["K", "2a", 0, 0, 0], ["Mn", "4e", 0, 0, 0.4119], ["F", "2b", 0, 0, 0.5], ["F", "4e", 0, 0, 0.3226], ["F", "8g", 0, 0.5, 0.0857]], "relaxed_in": "r²SCAN+U (U = 1.7 eV on Mn)", "starting_structure": "a guess, made by putting other elements into another crystal's structure, with its cell estimated from like compounds, by learned potentials and a fit to DFT's volumes"}, "values": {"band_gap_eV": 4.69, "gap_type": "indirect", "least_direct_gap_eV": 4.73, "band_gap_with_spin_orbit_eV": 4.7, "sizes_of_the_largest_moments_within_atomic_spheres_μB": {"Mn": 4.22}}, "ground_state": {"method": "r²SCAN+U", "program": "dft", "energy_above_hull_meV_per_atom": 4, "band_gap_eV": 3.79, "band_gap_with_spin_orbit_eV": 3.8, "magnetic_order": "antiferromagnetic"}, "notes_on_the_results": {"notes": ["The gap with spin–orbit coupling is HSE06's, plus the 0.01 eV that the coupling adds to the gap in r²SCAN+U on this structure."], "on_the_method": {"known_error": "We have no test on such salts of divalent manganese, and in our tests on ten ionic halides without moments, to which it gave 4 to 6 eV, HSE06 was 1.1 to 2.6 eV narrower than the measured band gap."}}, "run_times": {"this_property": ["HSE06 single point with band energies (24 atoms, 15 k-points, bands at 2 k-points, spin-polarised): 19 s on 32 vCPUs (AMD EPYC)."]}}